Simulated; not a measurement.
{"molecule": "Ti(OEt)4", "what": "The cross section and rate for the ionisation of tetraethoxotitanium by electrons, with its polarisability, in the gas", "formula": "C8H20O4Ti", "ligands": {"OEt": "ethoxo"}, "about": "Each species is calculated as one molecule in vacuum, in its lowest form found. Molecules are chosen to fill series, and some have never been made.", "series": ["The ions of M(OEt)4, in the gas", "The ions of TiX4, in the gas", "The ions of TiCl₄₋ₙ(OEt)ₙ, in the gas", "The ions of Ti(OEt)ₙ, in the gas"], "method": {"structure": "The lowest form found of the neutral, a singlet, from starts that the learned potential OrbMol-v2 proposed. It was relaxed in ωB97X-D3(BJ), in PySCF.", "cross_section": "The binary-encounter-Bethe (BEB) model of Kim and Rudd (Phys. Rev. A 50, 3954), a formula with no fitted constant, on the binding and kinetic energies of Hartree–Fock orbitals from PySCF 2.15.1. Those are in def2-TZVP. The level with the largest share (90%) of the orbital that ωB97X-D3(BJ)'s ion lacks is moved to ωB97M-V's vertical ionisation energy, as is any that lies above that, and the others keep Hartree–Fock's energies, which are often too deep. The rates depend strongly on those levels, so they're rougher than the peak. It's the total over all the ions that a collision gives, but leaves out excitation followed by autoionisation. Orbitals of like energies are listed together. Atoms beyond Ne have that basis uncontracted, and SBKJC core potentials, after Huo and Kim (Chem. Phys. Lett. 319, 576). Ionisation from those cores is left out.", "on_G₀W₀'s_levels": "The same sum, on ωB97X-D3(BJ)'s orbitals in that basis, with their binding energies from PySCF's G₀W₀ (density-fitted, by analytic continuation), and with no level moved. Each estimates a band of the photoelectron spectrum, without spin–orbit coupling, though beyond about 20 eV a real band often breaks up into satellites. Levels that DFT puts deeper than 40 eV only keep DFT's energies, and are marked so. A level's make-up is Löwdin's, in the free atoms' orbitals.", "dipole_and_polarisability": "ωB97M-V without its VV10 term, in PySCF, with all electrons in x2c-TZVPPall and diffuse functions. The polarisability is the electronic part alone, from the dipole in small static fields."}, "checks_against_measurements": ["On 1 measured peak cross section of a transition metal's compound, BEB on Hartree–Fock's levels is off by 0.30 Å² (2.0%), but that is too few to judge. BEB on G₀W₀'s levels is off by 9.7%.", "The rates, and the cross sections away from the peak, aren't checked.", "On 23 measured first photoelectron bands of transition metals' compounds (mostly closed shells), G₀W₀ is off by a mean of 0.25 eV (2.6%) and at most 0.7 eV, which passes the limit of 5% that was set beforehand. Their deeper levels aren't checked.", "On 16 measured polarisabilities (of hydrides, halides, three metallocenes and OsO4), ωB97M-V is off by a mean of 0.31 Å³ (3.6%), which passes the limit of 6% that was set beforehand, as do its trends. It had no case like this one, so this counts as unchecked."], "vertical_ionisation_energy_eV": {"ωB97M-V": 9.52, "PBE0-D3(BJ)": 8.97, "r²SCAN-D4": 8.53, "B2GP-PLYP-D3(BJ)": 9.57}, "Hartree–Fock_orbitals_[binding_eV,kinetic_eV,electrons]": [[11.3, 54.4, 2, "moved to the ionisation energy"], [11.6, 54.7, 4], [12.0, 48.7, 4], [12.5, 47.2, 6], [14.2, 34.1, 10], [14.5, 33.7, 6], [15.7, 44.4, 2], [16.1, 45.4, 6], [17.1, 40.0, 8], [17.6, 33.4, 8], [22.6, 40.5, 8], [27.2, 40.3, 8], [35.6, 71.2, 8], [52.7, 65.9, 6], [83.0, 37.7, 2], [306.0, 436.0, 16], [558.7, 794.4, 8]], "BEB_cross_section_Å²": {"10 eV": 0.0482, "12 eV": 0.32, "15 eV": 2.2, "20 eV": 8.01, "30 eV": 17.7, "50 eV": 26.7, "70 eV": 29.3, "100 eV": 29.4, "200 eV": 24.2, "500 eV": 14.7, "1000 eV": 8.99}, "its_peak": {"eV": 84, "Å²": 29.6}, "BEB_rate_coefficient_for_Maxwellian_electrons_m³_per_s": {"kT = 2 eV": {"value": 3.5e-16, "with_the_methods'_highest_and_lowest_ionisation_energies": [3.5e-16, 4.6e-16]}, "kT = 3 eV": {"value": 3.5e-15, "with_the_methods'_highest_and_lowest_ionisation_energies": [3.5e-15, 4e-15]}, "kT = 5 eV": {"value": 2.8e-14, "with_the_methods'_highest_and_lowest_ionisation_energies": [2.8e-14, 3e-14]}, "kT = 10 eV": {"value": 1.7e-13, "with_the_methods'_highest_and_lowest_ionisation_energies": [1.7e-13, 1.8e-13]}}, "on_G₀W₀'s_levels": {"G₀W₀_levels_[binding_eV,kinetic_eV,electrons,make-up]": [[9.7, 59.0, 2, "74% O 2p"], [10.0, 59.9, 4, "70% O 2p"], [10.5, 53.6, 4, "61% O 2p"], [11.0, 52.4, 6, "45% O 2p, 23% C 2p"], [13.2, 34.7, 12, "47% C 2p, 34% H 1s"], [13.5, 32.9, 4, "48% C 2p, 36% H 1s"], [14.3, 44.4, 8, "52% C 2p, 31% O 2p"], [15.5, 40.9, 8, "43% C 2p, 31% O 2p"], [15.9, 35.7, 2, "48% C 2p, 24% O 2p"], [16.0, 31.0, 6, "54% C 2p, 22% H 1s"], [20.1, 42.0, 8, "31% C 2s, 30% H 1s"], [23.7, 42.0, 8, "50% C 2s, 26% H 1s"], [29.8, 70.8, 8, "62% O 2s"], [44.9, 64.7, 6, "96% Ti 3p", "DFT's"], [70.0, 37.0, 2, "96% Ti 3s", "DFT's"], [280.1, 435.5, 16, "99% C 1s", "DFT's"], [522.4, 793.8, 8, "100% O 1s", "DFT's"]], "BEB_cross_section_Å²": {"10 eV": 0.0276, "12 eV": 1.07, "15 eV": 4.08, "20 eV": 11.5, "30 eV": 22.6, "50 eV": 32.2, "70 eV": 34.7, "100 eV": 34.3, "200 eV": 27.9, "500 eV": 16.7, "1000 eV": 10.2}, "its_peak": {"eV": 80, "Å²": 34.9}, "BEB_rate_coefficient_for_Maxwellian_electrons_m³_per_s": {"kT = 2 eV": 6.6e-16, "kT = 3 eV": 5.8e-15, "kT = 5 eV": 4.1e-14, "kT = 10 eV": 2.3e-13}, "agreement": "Its first level, at 9.74 eV, is 2% above ωB97M-V's vertical ionisation energy. Its peak is 18% above that on Hartree–Fock's levels, and its rate at kT = 3 eV is 64% above theirs."}, "in_ωB97M-V": {"dipole_moment_D": 0.6, "mean_polarisability_Å³": 23.3}, "atoms_in_ωB97X-D3(BJ)_Å": "Ti 0.000 0.000 0.000; C -1.488 -3.166 -0.325; C -0.232 -2.738 -1.072; O 0.448 -1.702 -0.397; H -1.234 -3.510 0.690; H -1.994 -3.989 -0.854; H -2.195 -2.325 -0.237; H 0.462 -3.592 -1.176; H -0.493 -2.402 -2.093; C -0.073 -1.143 3.143; C -1.392 -0.651 2.564; O -1.222 -0.003 1.323; H 0.620 -0.302 3.304; H 0.410 -1.859 2.459; H -0.236 -1.644 4.110; H -2.088 -1.499 2.428; H -1.876 0.058 3.260; C 0.236 2.860 -2.139; C -0.527 1.606 -2.539; O -0.755 0.757 -1.438; H 1.217 2.599 -1.713; H 0.398 3.510 -3.014; H -0.329 3.430 -1.385; H -1.507 1.877 -2.970; H 0.029 1.051 -3.316; C 0.931 2.759 1.926; C 2.010 1.832 1.384; O 1.486 0.857 0.515; H 0.171 2.190 2.484; H 0.424 3.286 1.103; H 1.371 3.511 2.600; H 2.773 2.412 0.835; H 2.529 1.320 2.215", "run_times": ["ωB97X-D3(BJ) relaxations of a neutral species, with its vibrations, and its single points in four functionals and with spin–orbit coupling, and its ions at that structure, its Hartree–Fock orbitals and its dipole in small fields, in PySCF (33 atoms): 3,202 s on 16 vCPUs (AMD EPYC).", "ωB97X-D3(BJ) single points of a neutral and its cation, with the neutral's Hartree–Fock orbitals and G0W0 levels, in PySCF (33 atoms): 823 s on 16 vCPUs (Intel Xeon)."]}